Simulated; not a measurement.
{"formula": "Hf2As2TeS", "space_group": "Imm2", "property": "orbital make-up of the electronic states", "method": {"name": "r²SCAN, with Löwdin's projections of the states", "program": "our DFT code", "known_error": "In our tests on 61 crystals, our DFT code and VASP agreed within 0.05 eV on a centre and 1 point on a share nine times in ten, but another choice of orbitals often changes a share by 10 to 60% of itself, and typically moves a centre by 0.1 eV, or by 0.3 for an early metal's d and 0.7 for a metal's p."}, "notes": ["Our DFT code projects the states on free atoms' orbitals, made orthogonal by Löwdin's method, and our own script averages over energy, so counts and shares are approximate.", "A shell's centre is the mean energy of the middle 80% of its filled states, over all its element's atoms, and its marks are the means around their 10% and 90% points. Its count includes its share of the bonds, so a formally empty shell has one too.", "Energies are from the Fermi level, and states are counted down to −17 eV. A shell may have gaps between its marks, so its centre is a mean and needn't be a level. Weight in a distant band can pull a mark far out, and the centre too.", "Densities of states are of both spins, and are converged to about 5%, except beside narrow peaks and in dips. Those at the Fermi level are averaged over about 0.1 eV, so beside a steep edge they take in its tail.", "The rest of the states lies in shells that aren't named, such as most elements' outer s, or in no orbital, as between the atoms. Most metals' empty p shells aren't projected on, so their neighbours' counts and shares take in part of that weight.", "These states are calculated without spin–orbit coupling, which would split Hf 5d and Te 5p."], "caution": "The crystal's structure or ground state is in some doubt; see the notes after the results.", "structure": {"cell": {"a": 3.655, "b": 5.295, "c": 12.919}, "sites": [["Hf", "2a", 0, 0, 0], ["Hf", "2a", 0, 0, 0.255], ["As", "4d", 0, 0.239, 0.6241], ["Te", "2b", 0, 0.5, 0.3322], ["S", "2b", 0, 0.5, 0.907]], "relaxed_in": "r²SCAN", "starting_structure": "a calculated one from the Open Quantum Materials Database"}, "values": {"filled_shells": {"Hf 5d": {"electrons_per_atom": 3.0, "centre_eV": null, "lower_mark_eV": null, "upper_mark_eV": -0.7}, "As 4s": {"electrons_per_atom": 1.6, "centre_eV": -10.9, "lower_mark_eV": -12.8, "upper_mark_eV": -6.3}, "As 4p": {"electrons_per_atom": 3.5, "centre_eV": -3.05, "lower_mark_eV": null, "upper_mark_eV": -1.0}, "Te 5s": {"electrons_per_atom": 1.7, "centre_eV": -11.49, "lower_mark_eV": -12.8, "upper_mark_eV": -8.6}, "Te 5p": {"electrons_per_atom": 4.2, "centre_eV": -3.14, "lower_mark_eV": -5.5, "upper_mark_eV": -1.1}, "S 3p": {"electrons_per_atom": 4.6, "centre_eV": -3.13, "lower_mark_eV": -5.2, "upper_mark_eV": -1.3}}, "states_at_the_fermi_level_per_eV_per_atom": 0.083, "mean_states_per_eV_per_atom_in_ranges_from_the_fermi_level": {"−1.5 to 0 eV": 0.49, "−0.3 to 0 eV": 0.23, "0 to 0.3 eV": 0.078, "0 to 1.5 eV": 0.17}, "shares_at_the_fermi_level_percent": {"Hf 5d": 45, "As 4p": 30, "Te 5p": 14, "S 3p": 9, "the rest": 3}, "states_at_the_fermi_level_per_eV_per_atom_of_its_element": {"Hf 5d": 0.11, "As 4s": 0.001, "As 4p": 0.074, "Te 5s": 0.001, "Te 5p": 0.067, "S 3p": 0.043}}, "ground_state": {"method": "r²SCAN", "program": "our DFT code", "energy_above_hull_meV_per_atom": 99, "magnetic_order": "none"}, "notes_on_the_results": {"notes": ["Part of Hf 5d lies far down, among the s bands, which pull its lower mark down to −9.5 eV, and can pull its centre too, which comes out at −3.02 eV, so neither is given as a value.", "Part of As 4p lies far down, among the s bands, which pull its lower mark down to −6.9 eV, so that isn't given as a value.", "Within 1.5 eV of the Fermi level the density of states, per eV and atom and averaged over about 0.1 eV, is highest (0.92) at −1.45 eV. Within 1.5 eV of the Fermi level it is lowest (0.057) at +0.05 eV.", "The remaining notes are on the crystal's structure and ground state.", "The ground state's bands, in r²SCAN, touch or overlap only slightly, and that functional can close a real gap."]}, "run_times": {"this_property": ["Our DFT code, r²SCAN single point with density of states (6 atoms, 10×10×10 k-mesh, 19×19×19 k-mesh for the density of states): 55 s on 16 vCPUs (AMD EPYC)."]}}